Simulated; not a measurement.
{"defect": "one of the stack's own Si–Si bonds", "passivant": "H", "place": "0.1 Å into the amorphous Si₄O₅N₂ from interface 2, Si(001) under Si₄O₅N₂", "stack": "Si₄O₅N₂ on Si(001)", "series": ["the passivants of one bond (at Si6–Si156, one of the stack's own Si–Si bonds) in a stack of Si₄O₅N₂ on Si(001), by the passivant"], "model": "The clean cell has 236 atoms and is 11.5 × 11.5 Å in the plane. It repeats 18 Å of Si and 11 Å of amorphous Si₄O₅N₂, with no vacuum. In the plane the Si has r²SCAN's lattice constant (a = 5.444 Å). The film is one small, fully bonded network of about 2.4 g/cm³, which stands in for the glass. The channel's atoms with one, two and three bonds to O or N number 4, 4 and 1 at interface 1, and 4, 5 and 3 at interface 2. The cell is one of 48 networks that were annealed by switching bonds under a model of springs, with six H atoms on chosen sorts of site. The learned potential PET-MAD relaxed the lowest, and r²SCAN chose among eight for a low energy, a clean gap, a small field in the channel and a usual density. The cell was aged until 47 anneals and pushes with PET-MAD proposed nothing that r²SCAN put 0.01 eV lower. r²SCAN then relaxed its atoms and its period. A real interface has many local structures, and this is only one.", "method": "Plane-wave PAW DFT in our DFT code, with waves that fade out about a cutoff of 510 eV and end at 561, the one k-point (¼, ¼, ¼) and 0.01 eV of Gaussian smearing. The meta-GGA r²SCAN and the screened hybrid HSE06 each relaxed all the atoms, at a fixed lattice. The learned potential PET-MAD, which knows no charge, relaxed 44 starts of the bare defect and 46 with the passivant, and proposed their forms. Rough neutral single points, and then the relaxed states' orbitals, suggested which charges could be stable with the Fermi level between about -1.6 and 2.7 eV on HSE06's scale below. No charge past ±4 was tried, nor past ±2 in a cell that differs from the clean one only by an O atom or an added H. r²SCAN relaxed the likeliest forms, and any that were built by rule, with the charge +2, +1, 0, −1 or −2 when bare and +1, 0 or −1 with the passivant. In each charge that the bare defect or the passivated one held, it also relaxed any new form among the lowest two that another learned potential found from those forms and 32 or more distortions. For the bare and the passivated defect that search had two rounds, whose starts and forms are counted together, repeats included. The second had more and other distortions, and handed up to twice as many forms to r²SCAN. The search also started again from lower forms that other searches of this cell had reached. HSE06 relaxed the lowest of them, and further starts. Each charge's lowest state was then solved again with a free spin and a search for lower electronic states. A charge counts only if it stays at the defect, and its periodic images are removed by this study's own solution of Komsa and Pasquarello's model for layered dielectrics. The single points are only of the charges that HSE06 holds. So small a cell can't show a shallow level. A layer's band edges are calculated apart, in the same functional on a k-mesh, and lined up by the potential at its inner atoms. They are the bulk material's, and lack a thin layer's confinement, though a monolayer's are those of the lone sheet. A crystal's have r²SCAN's shift from spin–orbit coupling, which nothing else has, and a glass's lie in the tails of its bands. No energy has vibrations or temperature.", "known_errors": "Against 10 measured activation energies of H₂'s reaction with dangling bonds and of the H's loss, with zero-point terms, HSE06 was 0.35 eV off on average (16% of their size). That missed our marks, but beat predicting no change between like cases. The others' mean misses were: HISS 0.36 eV (17%), r²SCAN 0.39 eV (18%). At the Si and Ge of a channel, its barriers counted from H₂ in the gas were on average 0.33 eV too low (21%), and its energies to free an H atom 0.48 eV too high (18%). Some of the measured barriers count from H₂ dissolved in the oxide, which could move that first error by 0.1 eV (6%) either way. Those are all in Si, SiGe, SiC or SiO₂, and no other material's, passivant's or step's energy was checked. r²SCAN's anharmonic X–H stretches were on average 2.6% from 12 measured ones, some of them on free surfaces. That failed our check, as it did no better between like cases than predicting no change. Against 10 measured levels of dangling bonds at Si and SiC under SiO₂, HSE06 was 0.58 eV off on average (28% of the gap). That failed our check, as it did no better between like cases than predicting no change. On Si its +1/0 levels were on average 0.31 eV too low (28%), and its 0/−1 levels 0.13 eV too high (12%). On SiC those of a C adatom over a second-layer C, which may not be the measured centre, were 2.01 eV too high (62%). Against 46 measured levels of main-group defects in bulk crystals, placed in the middle of such stacks' channels, HSE06 gave a value for 43, and was 0.13 eV off on average (7% of the gap). That missed our marks, but beat predicting no change between like cases. Against 24 measured levels of transition metals placed likewise, HSE06 was 0.18 eV off on average (13% of the gap). That passed our check. Against 9 measured levels in insulators, which are less surely assigned, HSE06 gave a value for 7, and was 0.54 eV off on average (8% of the insulator's calculated gap), mostly too low. That missed our marks, but beat predicting no change between like cases. Against 36 measured valence offsets at insulators, HSE06 was 0.73 eV off on average (36% of their size), mostly too low. That missed our marks, but beat predicting no change between like cases. HSE06's isotropic hyperfine couplings were a median of 22% from 9 measured ones. That missed our marks, but beat predicting no change between like cases. A 4×4 k-mesh moved r²SCAN's formation energies of seven defects by up to 0.03 eV (about 1%) in a stack on Si that is 12 Å wide, and a Si vacancy's by 0.18 eV (about 5%) in one of 11 Å. The search for forms had one round unless the method says two, and it can miss a lower one, above all in a glass. After one round, a harder search put some charge over 0.1 eV lower in r²SCAN in 18 of 70 random defects, by 0.55 eV on average (19% of those formation energies) and up to 1.3. After two, a third round did so in 8 of 50 others, by 0.47 eV on average (23% of those formation energies) and up to 1.0. A state with fewer than two unpaired electrons had our DFT code's light search for lower electronic states, and its standard one lowered none of 180 such states. In 139 defects, VASP's r²SCAN levels on the same structures differed by 0.02 eV on average (0.8% of the first layer's HSE06 gap). In 73 cases drawn at random, a wider search from another seed found a passivated form over 0.1 eV lower in r²SCAN for 21, by up to 3.44 eV (74% of its binding energy). In 69 cases, VASP's r²SCAN binding energy on the same structures differed by 0.03 eV on average (0.5%).", "notes": ["In HSE06's charge +1 the passivant has left the defect's own atoms, and bonds to N145.", "In HSE06's charge −1 the named bond is still whole, and another has broken.", "The lone interstitial: In HSE06's charge +1 it brings the new bonds Si75–H237 and Si84–H237. In HSE06's charge −1 it brings the new bond Si75–H237.", "Bare: In r²SCAN charge 0 lies 0.10 eV lower, by its relaxation alone, once the clean stack itself has rebonded, which isn't counted here.", "Bare: None of the other charges that were tried gave HSE06 a deep level in that range. This cell can't show a shallow level.", "Bare: The defect may have further levels in its own layer's wider gap, since a charge whose orbital lies in the bands of Si can't be kept on it here.", "With the passivant: In charge −1 the atoms ended in different forms in HSE06 and r²SCAN, so part of their difference is one of structure.", "With the passivant: The defect may have further levels in its own layer's wider gap, since a charge whose orbital lies in the bands of Si can't be kept on it here.", "With the passivant: In charge +1 it lies 1.2 Å into the amorphous Si₄O₅N₂ from interface 2, Si(001) under Si₄O₅N₂.", "With the passivant: In charge 0 it lies 1.1 Å into the amorphous Si₄O₅N₂ from interface 2, Si(001) under Si₄O₅N₂.", "With the passivant: At a level outside the gap of Si, one of the two charges would in time give its carrier to those bands. It stays at the defect here, since this thin cell's gap is wider or its own atoms hold it.", "The interstitial H that some binding energies count from isn't at the named place in every charge. In HSE06 its charge −1 lies 7.4 Å into the Si."], "conventions": "Edges, levels and orbitals count from each functional's own valence edge of Si, where that layer comes nearest to the bare defect, though a lone interstitial inside that layer counts from the edge at its own place. A built-in field makes that edge vary with depth, which moves any energy that changes the charge. A binding energy is what it takes to remove the passivant, and a reaction energy is negative where passivation gives energy off. An energy at an edge or at mid-gap has the Fermi level there in Si, and each defect in its lowest held charge. Atoms keep their numbers in the clean stack, added ones follow those, and z runs across the layers. Each near atom is at its periodic image nearest the defect, so a bond may cross the cell's edge. An IAO charge is an atom's charge in our DFT code's intrinsic atomic orbitals.", "band_edges_eV": {"HSE06": {"Si": {"valence": 0.0, "conduction": 1.13}, "amorphous Si₄O₅N₂": {"valence": -2.21, "conduction": 3.79}}, "HISS": {"Si": {"valence": 0.0, "conduction": 1.41}, "amorphous Si₄O₅N₂": {"valence": -2.55, "conduction": 4.31}}, "TASK": {"Si": {"valence": 0.0, "conduction": 1.0}, "amorphous Si₄O₅N₂": {"valence": -2.14, "conduction": 4.48}}, "r²SCAN": {"Si": {"valence": 0.0, "conduction": 0.76}, "amorphous Si₄O₅N₂": {"valence": -1.81, "conduction": 3.23}}, "G₀W₀ from HSE06, in the bulk crystal, on HSE06's scale, with no like correction to the defect's levels": {"known_error": "G₀W₀'s edges aren't shown to be better than the hybrids'. It has no vertex terms or vibrations, its gap of Si is 1.41 eV, or 26% over the 1.12 measured at room temperature, and a start from r²SCAN made seven crystals' gaps 6 to 15% narrower.", "Si": {"valence": -0.55, "conduction": 0.86}}}, "binding_energy_eV": {"against a free H atom": {"with both in charge 0": {"HSE06": 1.1, "HISS": 1.1, "r²SCAN": 1.27}, "at the valence edge": {"HSE06": 2.54, "HISS": 2.72, "r²SCAN": 2.27}, "at mid-gap": {"HSE06": 1.97, "HISS": 2.01, "r²SCAN": 1.89}, "at the conduction edge": {"HSE06": 1.41, "HISS": 1.35, "r²SCAN": 1.51}}, "against interstitial H, as found at one place 5.5 Å into the Si": {"at the valence edge, where HSE06 gives that the charge +1": {"HSE06": 0.98, "r²SCAN": 0.84}, "at mid-gap, where HSE06 gives that the charge +1": {"HSE06": 0.98, "r²SCAN": 0.84}, "at the conduction edge, where HSE06 gives that the charge −1": {"HSE06": 0.39, "r²SCAN": 0.53}}}, "reaction_energy_at_mid-gap_eV": {"exchanging atoms with H₂ molecules": {"HSE06": 0.29, "HISS": 0.25, "r²SCAN": 0.45}}, "effect on the gap of Si": {"bare, it is neutral across the gap; with the passivant, it has the charge +1 across the gap, as a fixed charge or an ionised donor": ["HSE06", "r²SCAN"], "bare, it is neutral across the gap; with the passivant, it has a deep level in the gap": ["HISS", "TASK"]}, "lowest_held_charges_as_the_Fermi_level_rises_through_that_gap": {"bare": {"HSE06": ["0"], "HISS": ["0"], "TASK": ["0"], "r²SCAN": ["0"]}, "passivated": {"HSE06": ["+1"], "HISS": ["+1", "−1"], "TASK": ["+1", "−1"], "r²SCAN": ["+1"]}}, "charge_transition_levels_eV": {"bare": "No deep level was found.", "passivated": {"+1/0, which are never the lowest together in HSE06": {"HSE06": 1.44, "HISS": 1.62, "TASK": 0.86, "r²SCAN": 1.0}, "+1/−1": {"HSE06": 1.14, "HISS": 1.39, "TASK": 0.73, "r²SCAN": 0.82}, "0/−1, which are never the lowest together in HSE06": {"HSE06": 0.84, "HISS": 1.16, "TASK": 0.6, "r²SCAN": 0.63}}}, "agreement_of_the_functionals": {"spread_of_the_binding_energy_at_mid-gap": "0.12 eV, or 6% of HSE06's binding energy", "all_give_the_reaction_with_the_elements_one_sign": true}, "bare_at_mid-gap_in_HSE06": [{"charge": "0", "net_spin_moment_mu_B": 0, "atoms": [{"atom": "Si6", "bonds_angstrom": {"N142": 1.762, "Si156": 2.267, "Si15": 2.268, "Si14": 2.316}, "bond_angles_degrees": [95.4, 106.4, 109.7, 111.0, 111.0, 122.0], "iao_charge": 0.31, "iao_charge_in_the_clean_stack": 0.31}, {"atom": "Si156", "bonds_angstrom": {"O193": 1.614, "O220": 1.633, "N130": 1.757, "Si6": 2.267}, "bond_angles_degrees": [98.6, 104.7, 107.6, 110.8, 117.3, 118.1], "iao_charge": 1.38, "iao_charge_in_the_clean_stack": 1.38}], "distances_across_the_defect_angstrom": {"Si6–Si156": 2.27}, "largest_move_of_a_host_atom_angstrom": {"within 5 Å": 0.01, "beyond": 0.01}, "included_correction_for_periodic_images_eV": 0.0}], "passivated_in_HSE06": [{"charge": "+1", "net_spin_moment_mu_B": 0, "atoms": [{"atom": "H237", "bonds_angstrom": {"N145": 1.021}, "iao_charge": 0.36}, {"atom": "Si6", "bonds_angstrom": {"N142": 1.767, "Si156": 2.26, "Si15": 2.264, "Si14": 2.312}, "bond_angles_degrees": [94.8, 106.6, 109.6, 109.9, 112.3, 122.1], "iao_charge": 0.31, "iao_charge_in_the_clean_stack": 0.31}, {"atom": "Si156", "bonds_angstrom": {"O193": 1.613, "O220": 1.631, "N130": 1.778, "Si6": 2.26}, "bond_angles_degrees": [98.9, 107.2, 108.2, 108.5, 115.2, 119.0], "iao_charge": 1.35, "iao_charge_in_the_clean_stack": 1.38}], "distances_across_the_defect_angstrom": {"Si6–Si156": 2.26}, "new_bonds_angstrom": {"N145–H237": 1.02}, "largest_move_of_a_host_atom_angstrom": {"within 5 Å": 0.5, "beyond": 0.08}, "included_correction_for_periodic_images_eV": 0.13, "near_atoms_angstrom": {"Si156": [-0.19, -0.13, 0.21], "O193": [1.19, 0.56, 0.68], "O220": [0.19, -1.57, -0.47], "N130": [-1.15, 0.81, -0.95], "Si6": [-1.62, -0.09, 1.96], "Si153": [-0.58, 2.3, -1.51], "H237": [1.36, 1.16, -2.39], "Si181": [-2.87, 0.41, -0.75], "Si7": [2.51, 0.44, 1.66], "Si177": [-0.36, -2.95, -1.11], "O221": [0.08, 3.16, -0.33], "N142": [-3.07, 0.13, 0.96], "N145": [0.89, 2.04, -2.62], "O121": [-1.65, 2.64, 1.7], "O201": [3.63, 0.73, 0.54], "Si14": [-1.34, 1.87, 3.15], "Si15": [-1.32, -1.93, 3.24], "H146": [0.59, 1.93, -3.59], "O236": [2.95, -1.95, -2.16], "Si151": [2.2, 3.35, -2.46], "Si1": [-4.6, 0.17, 1.76]}}, {"charge": "0", "net_spin_moment_mu_B": 1, "atoms": [{"atom": "H237", "bonds_angstrom": {"Si156": 1.456}, "iao_charge": -0.15}, {"atom": "Si6", "bonds_angstrom": {"N142": 1.761, "Si15": 2.254, "Si14": 2.271}, "bond_angles_degrees": [110.2, 115.3, 121.4], "iao_charge": 0.42, "iao_charge_in_the_clean_stack": 0.31}, {"atom": "Si156", "bonds_angstrom": {"H237": 1.456, "O220": 1.619, "O193": 1.646, "N130": 1.763}, "bond_angles_degrees": [106.1, 107.2, 107.9, 107.9, 111.3, 116.1], "iao_charge": 1.42, "iao_charge_in_the_clean_stack": 1.38}], "distances_across_the_defect_angstrom": {"Si6–Si156": 3.2}, "new_bonds_angstrom": {"Si156–H237": 1.46}, "broken_bonds_angstrom": {"Si6–Si156": 3.2}, "largest_move_of_a_host_atom_angstrom": {"within 5 Å": 0.84, "beyond": 0.09}, "hirshfeld_spins": {"Si6": 0.47}, "hyperfine_couplings_MHz": [{"atom": "Si6", "isotope": "Si-29", "isotropic": -364.3, "principal_values": [-506.7, -295.7, -290.4]}, {"atom": "O193", "isotope": "O-17", "isotropic": -56.8, "principal_values": [-69.4, -50.6, -50.4]}, {"atom": "Si25", "isotope": "Si-29", "isotropic": -54.3, "principal_values": [-59.7, -53.0, -50.3]}, {"atom": "Si14", "isotope": "Si-29", "isotropic": 18.2, "principal_values": [15.4, 18.1, 21.1]}], "localised_orbitals": [{"eV": 0.2, "spin": "up", "filling": 1.0, "share_on_the_near_atoms": 0.69, "largest_shares": {"Si6": 0.4}}], "included_correction_for_periodic_images_eV": 0.0}, {"charge": "−1", "net_spin_moment_mu_B": 0, "atoms": [{"atom": "H237", "bonds_angstrom": {"Si156": 1.484}, "iao_charge": -0.22}, {"atom": "Si6", "bonds_angstrom": {"N142": 1.79, "Si15": 2.287, "Si5": 2.381, "Si156": 2.426}, "bond_angles_degrees": [101.8, 103.5, 110.3, 110.9, 114.9, 115.7], "iao_charge": 0.23, "iao_charge_in_the_clean_stack": 0.31}, {"atom": "Si156", "bonds_angstrom": {"H237": 1.484, "O220": 1.684, "O193": 1.734, "N130": 1.844, "Si6": 2.426}, "iao_charge": 1.2, "iao_charge_in_the_clean_stack": 1.38}, {"atom": "Si5", "bonds_angstrom": {"O230": 1.672, "N137": 1.749, "Si6": 2.381, "Si12": 2.577}, "bond_angles_degrees": [103.7, 104.2, 107.0, 107.5, 107.9, 125.6], "iao_charge": 0.85, "iao_charge_in_the_clean_stack": 0.91}, {"atom": "Si15", "bonds_angstrom": {"Si6": 2.287, "Si25": 2.359, "Si27": 2.381, "Si14": 2.414}, "bond_angles_degrees": [99.6, 105.1, 108.1, 110.6, 111.0, 121.3], "iao_charge": -0.06, "iao_charge_in_the_clean_stack": -0.15}, {"atom": "Si14", "bonds_angstrom": {"O121": 1.672, "Si23": 2.338, "Si26": 2.351, "Si15": 2.414}, "bond_angles_degrees": [101.8, 102.8, 105.5, 110.7, 117.4, 117.8], "iao_charge": 0.57, "iao_charge_in_the_clean_stack": 0.51}], "distances_across_the_defect_angstrom": {"Si6–Si156": 2.43}, "new_bonds_angstrom": {"Si5–Si6": 2.38, "Si14–Si15": 2.41, "Si156–H237": 1.48}, "broken_bonds_angstrom": {"Si5–Si15": 3.62, "Si6–Si14": 3.59}, "largest_move_of_a_host_atom_angstrom": {"within 5 Å": 1.34, "beyond": 0.37}, "localised_orbitals": [{"eV": -0.06, "spin": "both", "filling": 1.0, "share_on_the_near_atoms": 0.53, "largest_shares": {"Si6": 0.19, "Si156": 0.08, "Si5": 0.05, "N130": 0.05}}], "included_correction_for_periodic_images_eV": 0.1}], "hydrogen's_vibrations_in_r²SCAN": {"charge": "+1", "stretches_with_only_that_bond's_atoms_moving_per_cm": [{"bond": "N145–H237", "length_angstrom": 1.023, "with_H": {"harmonic": 3423, "anharmonic_fundamental": 3281}, "with_D": {"harmonic": 2501, "anharmonic_fundamental": 2425}}], "harmonic_modes_of_its_H_with_all_other_atoms_held_per_cm": [1022, 1132, 3316], "their_zero_point_energy_eV": {"H": 0.339, "D": 0.24}}, "higher_forms_with_the_passivant": {"charge +1": {"HSE06": [{"eV_higher": 0.31, "net_spin_moment_mu_B": 0, "new_bonds_angstrom": {"N142–H237": 1.03}}, {"eV_higher": 0.43, "net_spin_moment_mu_B": 0, "new_bonds_angstrom": {"Si5–Si6": 2.37, "Si14–Si15": 2.42, "N130–H237": 1.03}, "broken_bonds_angstrom": {"Si5–Si15": 3.77, "Si6–Si14": 3.61}}], "r²SCAN": [{"eV_higher": 0.29, "net_spin_moment_mu_B": 0, "new_bonds_angstrom": {"N142–H237": 1.03}}, {"eV_higher": 0.43, "net_spin_moment_mu_B": 0, "new_bonds_angstrom": {"N130–H237": 1.03}}, {"eV_higher": 0.46, "net_spin_moment_mu_B": 0, "new_bonds_angstrom": {"Si5–Si6": 2.36, "Si14–Si15": 2.42, "N130–H237": 1.03}, "broken_bonds_angstrom": {"Si5–Si15": 3.76, "Si6–Si14": 3.6}}, {"eV_higher": 0.61, "net_spin_moment_mu_B": 0, "new_bonds_angstrom": {"O230–H237": 1.0}}, {"eV_higher": 0.75, "net_spin_moment_mu_B": 0, "new_bonds_angstrom": {"N130–H237": 1.06}}, {"eV_higher": 0.89, "net_spin_moment_mu_B": 0, "new_bonds_angstrom": {"Si6–H237": 1.57, "Si156–H237": 1.53}, "broken_bonds_angstrom": {"Si6–Si156": 2.82}}, {"eV_higher": 1.17, "net_spin_moment_mu_B": 0, "new_bonds_angstrom": {"O193–H237": 1.01}}, {"eV_higher": 1.33, "net_spin_moment_mu_B": 0, "new_bonds_angstrom": {"O220–H237": 0.99}}, {"eV_higher": 1.6, "net_spin_moment_mu_B": 0, "new_bonds_angstrom": {"Si7–H237": 1.75, "Si17–O193": 1.67, "Si156–H237": 1.57}, "broken_bonds_angstrom": {"Si7–Si17": 3.19, "Si156–O193": 3.94}}]}, "charge 0": {"HSE06": [{"eV_higher": 0.08, "net_spin_moment_mu_B": 1, "new_bonds_angstrom": {"Si5–Si6": 2.34, "Si14–Si15": 2.41, "Si156–H237": 1.46}, "broken_bonds_angstrom": {"Si5–Si15": 3.76, "Si6–Si14": 3.63, "Si6–Si156": 3.11}}], "r²SCAN": [{"eV_higher": 0.1, "net_spin_moment_mu_B": 1, "new_bonds_angstrom": {"Si5–Si6": 2.34, "Si14–Si15": 2.41, "Si156–H237": 1.45}, "broken_bonds_angstrom": {"Si5–Si15": 3.75, "Si6–Si14": 3.62, "Si6–Si156": 3.12}}, {"eV_higher": 0.53, "net_spin_moment_mu_B": 1, "new_bonds_angstrom": {"Si6–H237": 1.84, "Si156–H237": 1.48}, "broken_bonds_angstrom": {"Si6–Si156": 3.0}}]}, "charge −1": {"r²SCAN": [{"eV_higher": 0.3, "net_spin_moment_mu_B": 0, "new_bonds_angstrom": {"Si156–H237": 1.46}, "broken_bonds_angstrom": {"Si6–Si156": 3.81}}]}}, "run_times": ["r²SCAN relaxation in our DFT code, 72 runs (236 to 237 atoms): 56 to 641 s each on 16 vCPUs (AMD EPYC, AMD EPYC 9755, AMD EPYC 9R45, Intel Xeon, Intel Xeon 6975P-C).", "search of the defect's forms with the learned potential PET-MAD, 7 runs (236 to 237 atoms): 259 to 1,317 s each on 16 vCPUs (AMD EPYC, Intel Xeon).", "r²SCAN single point with a search for lower states in our DFT code, 10 runs (236 to 237 atoms): 93 to 449 s each on 16 vCPUs (AMD EPYC, Intel Xeon).", "r²SCAN rough single points on the proposed forms in our DFT code, 17 runs (236 to 237 atoms): 34 to 181 s each on 16 vCPUs (AMD EPYC, AMD EPYC 9755, Intel Xeon, Intel Xeon 6975P-C).", "relaxations with a learned potential, and not DFT, 23 runs (236 to 237 atoms): 5 to 18 s each on one shared H100.", "HSE06 relaxation in our DFT code, 7 runs (236 to 237 atoms): 244 to 1,183 s each on 16 vCPUs (AMD EPYC, Intel Xeon).", "HSE06 single point with a search for lower states in our DFT code (236 atoms): 29 s on one H200.", "HSE06 single point with a search for lower states in our DFT code, 4 runs (236 to 237 atoms): 713 to 1,080 s each on 32 vCPUs (Intel Xeon).", "r²SCAN relaxation in our DFT code, 11 runs (237 atoms): 10 to 20 s each on one H100.", "r²SCAN single point with a search for lower states in our DFT code, 2 runs (237 atoms): 16 to 18 s each on one H100.", "HSE06 relaxation in our DFT code, 7 runs (237 atoms): 16 to 34 s each on one H100.", "HSE06 single point with a search for lower states in our DFT code, 4 runs (237 atoms): 31 to 43 s each on one H100.", "HISS single point with a search for lower states in our DFT code, 2 runs (236 atoms): 44 to 48 s each on one H200.", "TASK single point with a search for lower states in our DFT code, 2 runs (236 atoms): 90 s each on 16 vCPUs (AMD EPYC).", "HISS single point with a search for lower states in our DFT code, 3 runs (237 atoms): 46 to 52 s each on one H100.", "TASK single point with a search for lower states in our DFT code, 3 runs (237 atoms): 12 to 19 s each on one H100.", "r²SCAN displacements of hydrogen in our DFT code (237 atoms): 363 s on 16 vCPUs (Intel Xeon)."]}